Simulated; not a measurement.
{"formula": "MgV2O6", "space_group": "C2/m", "property": "point defect", "of": {"defect": "O vacancy", "site": ["O", "4i", 0.3488, 0, 0.8853]}, "method": {"name": "DD-RSH-CAM supercell at one k-point, with the atoms held where r²SCAN left them after a search in PBEsol, and corrected for its size", "program": "VASP 6.6.1, with our DFT code for the band gap and the permittivities, and pydefect 0.10.1 for the correction", "known_error": "Seven anion vacancies' levels were 0.2 eV from measured ones on average."}, "notes": ["VASP then ran DD-RSH-CAM on four of the defect's structures and on the perfect cell, with the atoms held. Those are the states that were stable in r²SCAN or might become so, and the hybrid hasn't tested any other charge. The valence-band top is the perfect cell's highest level, moved by r²SCAN's step from its k-point to the true top, and the gap of 5.4 eV is DD-RSH-CAM's by our DFT code. DD-RSH-CAM's share of exact exchange falls from 100% at short range to 21% at long range, which is the inverse of the crystal's electronic permittivity, and is half way between at 0.3 Å. Where a band edge is made of d levels whose shell isn't full, DD-RSH-CAM's gap can be far too wide: by 1 to 3 eV in the monoxides from MnO to NiO (Liu et al., 2020, J. Phys.: Condens. Matter 32, 015502). In our tests it is 0.7 eV too wide in TiO₂, whose shell is empty, and in LiCoO₂, whose cobalt has no moment, it is 6.5 eV where HSE06 gives 4.2.", "The remaining notes are on the crystal's structure and ground state.", "A real form can lie above another if it is made at high pressure or temperature. DFT can also misrank two forms, as r²SCAN puts rutile above anatase, and hcp Co above bcc.", "In our tests on thirteen oxides of pentavalent V, the gap in r²SCAN was from 13% narrower than the measured one to 30% wider, and more often wider."], "caution": "Some of these results are doubtful; see the notes after them.", "values": {"stable_charges": null, "transition_levels": null}, "structure": {"cell": {"a": 9.327, "b": 3.439, "c": 6.784, "beta": 111.58}, "sites": [["Mg", "2a", 0, 0, 0], ["V", "4i", 0.1952, 0, 0.6596], ["O", "4i", 0.0416, 0, 0.7267], ["O", "4i", 0.3085, 0, 0.4364], ["O", "4i", 0.3488, 0, 0.8853]], "relaxed_in": "r²SCAN", "starting_structure": "a measured one from the Crystallography Open Database"}, "ground_state": {"method": "r²SCAN", "program": "our DFT code", "energy_above_hull_meV_per_atom": 13, "magnetic_order": "none"}, "notes_on_the_results": {"notes": ["Charges from +2 to 0 were calculated, in a supercell of 72 atoms whose images lie 9.7 Å apart. There, at one mean-value k-point, away from Γ, VASP relaxed six defect structures with PBEsol, and then, with r²SCAN, the best at each charge that the defect held. A relaxation stops, often at its first step in the second functional, once it is predicted to gain under 4 meV more in the first or 8 meV in the second, and that gain is counted. One that runs out of steps may have up to 50 meV left. The size correction (after Kumagai and Oba) uses a static permittivity of 8.1 to 19.4 by axis. Of three sites it is on the one that is lowest at a charge of +2, by 0.72 and 1.22 eV in PBEsol. Its other charges were started only there, and on another site its levels may differ.", "Its levels in DD-RSH-CAM aren't settled, since not every run finished soundly.", "Counting from the valence-band top, the study from r²SCAN's energies, in HSE06's gap of 4.2 eV, has (+2/+1) at 2.44 eV; (+1/0) not settled. That puts (+2/+1) 1.72 eV below HSE06's conduction-band bottom.", "These further numbers aren't settled. By DD-RSH-CAM's own states, at +2 and +1, (+2/+1) lies 2.15 eV above the valence-band top.", "The remaining notes are on the crystal's structure and ground state.", "The crystal lies 13 meV per atom above another structure of this formula, one built by analogy with a form of NiV₂O₆, in space group C2/c."]}, "run_times": {"this_property": ["Our DFT code, r²SCAN DFPT permittivity and Born charges with their ground state (9 atoms, 108 k-points, 108-point k-mesh for the density and further k-points of its own for the field's response): 5 s on 16 vCPUs (AMD EPYC).", "Our DFT code, RPA@r²SCAN dielectric matrix at one q-point with its ground state (9 atoms, 9 k-points, 908 empty bands, 150 eV screening cutoff): 9 s on 16 vCPUs (AMD EPYC).", "Our DFT code, DD-RSH-CAM single point (9 atoms, 108 k-points): 33 s on 16 vCPUs (AMD EPYC).", "Our DFT code, DD-RSH-CAM's screened stand-in single point with band energies (9 atoms, 108 k-points, bands at 6 k-points): 65 s on 16 vCPUs (AMD EPYC).", "Our DFT code, r²SCAN single point (9 atoms, 108 k-points): 7 s on 4 vCPUs (AMD EPYC).", "Our DFT code, HSE06 single point with band energies (9 atoms, 108 k-points, bands at 6 k-points): 45 s on 16 vCPUs (AMD EPYC).", "Our DFT code, r²SCAN single point with band energies (9 atoms, 240 k-points, bands at 4 k-points): 8 s on 4 vCPUs (AMD EPYC).", "Our DFT code, r²SCAN DFPT Γ-point phonons, permittivity and Born charges with their ground state (9 atoms, 108 k-points, 108-point k-mesh for the density and further k-points of its own for the field's response): 13 s on 16 vCPUs (AMD EPYC).", "pydefect, finite-size charge corrections, 13 runs: 2 to 3 s each on 4 vCPUs (Intel Xeon), summing to 30 s.", "Its runs, timed or not, include those on the perfect crystal, and the semilocal search for the defect's structures."]}}